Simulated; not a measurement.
{"formula": "La2ThS5", "space_group": "Pnma", "property": "elastic stiffness", "method": {"name": "r²SCAN, from the stresses under strains of about 1% with the atoms relaxed, at 0 K", "program": "dft", "known_error": "In our tests of r²SCAN on semiconductors and insulators without moments, the bulk modulus was typically 6% from the measured one (167 crystals), and the shear modulus 4%, mostly too high (57)."}, "notes": ["The constants are the independent ones, in Voigt's notation, with x along a and y in the plane of a and b.", "The first three moduli are a polycrystal's, as Hill's means of Reuss's and Voigt's bounds, and they give the sound speeds and the Debye temperature. The hydrostatic bulk modulus is a single crystal's, in the limit of zero pressure. The minimum conductivity is Cahill's estimate of what vibrations alone would carry in the same solid fully disordered, at high temperature, and isn't the crystal's.", "An elastically stable crystal can still have unstable vibrations.", "The values leave out spin–orbit coupling.", "The remaining notes are on the crystal's structure and ground state.", "The gap in r²SCAN is typically 20 to 30% too narrow, by our tests."], "structure": {"cell": {"a": 12.184, "b": 8.385, "c": 7.647}, "sites": [["La", "8d", 0.1767, 0.001, 0.0227], ["Th", "4c", 0.0087, 0.25, 0.5721], ["S", "4c", 0.0022, 0.25, 0.9549], ["S", "4c", 0.1878, 0.25, 0.3324], ["S", "4c", 0.2847, 0.25, 0.8045], ["S", "8d", 0.0974, 0.5403, 0.6625]], "relaxed_in": "r²SCAN", "starting_structure": "a calculated one from the Materials Project"}, "values": {"bulk_modulus_GPa": 71.6, "shear_modulus_GPa": 38.4, "young_modulus_GPa": 97.8, "poisson_ratio": 0.27, "elastically_stable": true, "elastic_constants_GPa": {"C11": 101, "C12": 52.3, "C13": 40.4, "C22": 146, "C23": 52.5, "C33": 119, "C44": 43.6, "C55": 35.9, "C66": 40.9}, "density_g_per_cm3": 5.7, "hydrostatic_bulk_modulus_GPa": 70.3, "bulk_modulus_bounds_GPa": [70.3, 72.9], "shear_modulus_bounds_GPa": [38.1, 38.8], "universal_anisotropy_index": 0.13, "bulk_over_shear_modulus": 1.86, "young_moduli_along_x_y_z_GPa": [77.4, 109, 94.3], "linear_compressibilities_along_x_y_z_per_TPa": [6.51, 2.72, 5.01], "longitudinal_sound_speed_km_per_s": 4.64, "transverse_sound_speed_km_per_s": 2.6, "mean_sound_speed_km_per_s": 2.89, "debye_temperature_K": 297, "minimum_lattice_thermal_conductivity_W_per_m_K": 0.65}, "ground_state": {"method": "r²SCAN", "program": "dft", "energy_above_hull_meV_per_atom": 0, "magnetic_order": "none"}, "run_times": {"this_property": ["r²SCAN relaxation in a fixed cell for the elastic constants, 7 runs (32 atoms, 24 k-points): from 28 s to 2.0 min (both of those: 5 steps) on 16 vCPUs (Intel Xeon), summing to 5.8 min."]}}